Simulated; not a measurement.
{"material": "amorphous SiO₂/largely crystalline HfO₂ with an oxide layer of 50% Ce and 50% Gd, at 10.9×10¹⁴ cations/cm²", "family": "thinner and thicker dipole layers between amorphous silica and largely crystalline hafnia", "design": {"dopant": "Ce", "codopant": "Gd", "share": 50, "cations": 12}, "added_cations_1e14_per_cm2": {"Ce": 5.44, "Gd": 5.44}, "method": "Learned potentials made this structure. NEP89 quenched the two films, and PET-MAD relaxed them, and then, with every mass set to 25 u, melted the middle of the stack at 5000 K, held it at 3200 K for 4.5 ps, cooled it to 1400 K in 9 ps and then to 100 K, and relaxed it. r²SCAN in VASP at 420 eV (PAW, Γ point, dipole correction) then relaxed it for up to 12 steps, towards 0.12 eV/Å. Atoms tagged 0 stayed where the potentials put them, and those tagged 2 moved as one body. A threshold shift is the vacuum step of a blank, which is the same stack with a layer of HfO₂, less this stack's. The learned potential is poor for open 4f shells, so it melted Y in place of Gd, and only the DFT relaxation tells the two apart. There Gd is trivalent, with its 4f electrons held in the core, so their levels are left out of the gap. Our DFT code has no PAW file of Eu, Gd or Yb with 4f in the core, so VASP calculated these cells. The undoped ones are our DFT code's. The blank's layer has as many cations as this one. What HSE06 adds to the blank is taken from a blank with eight. No cell was tested for whether bonds still join the silica to the hafnia.", "check_against_measurements": "At this dose the method failed its check. With La, Al and Y, mean shifts from the blank were 0.37 V off, where predicting no shift gives 0.29, though the three came out in the measured order. From the stack with no layer, which wasn't the check's zero, they were 0.20 V off. The measured values were interpolated or scaled from other doses, and the other elements and quantities are unchecked at this one. No measured shift was compared for Ce. Measured with Gd alone, in other stacks: about −0.35 V from a cap of unknown dose, though +0.11 V without the gate's silicon overlayer (Caraveo-Frescas et al., Applied Physics Letters, 2012).", "limits": "There is no silicon channel, gate metal or fixed charge, and the layer was put at the interface by hand. The potentials have no explicit long-range electrostatics. PET-MAD's energies favour large dipoles more than r²SCAN's do, so it probably exaggerates differences between layers. The slab's free faces can set its gap. The melt's height is fixed by an assumed volume for each oxide, which the added thickness mostly repeats.", "note": "This is one small glass. Its step scatters from glass to glass by 0.6 to 1.2 V, depending on the layer, so only the mean of many is a prediction. A state's shares are of its weight inside VASP's PAW spheres, and another division would give other shares.", "zero_of_the_shifts": "The blank only adds HfO₂ to HfO₂, which should shift nothing, yet its vacuum step lies 0.41 ± 0.05 V from that of the stack with no layer, for an unknown cause. So the zero of these shifts is unsure by about that much, and those from the blank were mostly more negative than the measured ones.", "threshold_shift_of_all_cells_V": {"mean": -0.702, "standard_error": 0.07, "cells": 125, "mean_from_the_stack_with_no_layer": -0.285}, "r2SCAN": {"vacuum_step_hafnia_less_silica_eV": -0.516, "slab_gap_eV": 1.244, "highest_filled_state_shares": {"O": 0.95, "Si": 0.0, "Hf": 0.05, "Gd": 0.0, "Ce": 0.0}, "lowest_empty_state_shares": {"O": 0.02, "Si": 0.0, "Hf": 0.0, "Gd": 0.0, "Ce": 0.98}, "threshold_shift_V": -1.762, "largest_force_left_eV_per_angstrom": 0.121, "dopants": {"Ce": {"effective_coordination_number": 4.61, "oxygen_bond_angstrom": 2.211, "share_of_its_oxygens_on_Si": 0.41, "share_of_its_oxygens_on_Hf": 0.48}, "Gd": {"effective_coordination_number": 5.66, "oxygen_bond_angstrom": 2.307, "share_of_its_oxygens_on_Si": 0.26, "share_of_its_oxygens_on_Hf": 0.59}}, "Si_O_Si_bridges": 41, "oxygens_on_one_Si": 14, "O_O_bonds": 0}, "structure_from_the_learned_potentials": {"cell_angstrom": [10.5, 10.5, 31.0], "elements": "O O O Si O O Si O O Si Si Si O O Si Si O Si O Si O Si Si Si O O Si O Si O O O Si Si O O Si O O Si O O Si O O O O O O O O O O Si O Si Si O O Si O O O O O O O O Si O O O O Hf Hf O O O O O O O O Hf Hf O O Hf O O O Hf O O O O Hf Hf O O O O Hf O Hf O O O Hf O Hf Hf O O O O O Hf Hf Hf O O O Hf Hf O O Hf O Hf O O O Hf O Hf O O O O Hf O Hf O Gd Ce O O Gd O Gd O Gd O O O O O Gd O O Ce O O Ce O O O O O Gd O Ce O Ce Ce O", "tags": "011011110011110001000010000011011101011110111101000011001110011110001010212112212221211212111111112222111222212212111221122122111222221121122211111111111111111111111111111111111", "positions_angstrom": [[9.99, 1.163, 5.442], [6.924, 1.156, 11.024], [1.312, 1.395, 14.942], [6.334, 0.602, 7.231], [10.265, 8.339, 9.396], [4.798, 9.08, 14.298], [8.388, 4.342, 13.052], [0.111, 8.735, 11.965], [8.33, 4.993, 7.934], [7.31, 4.896, 9.198], [0.051, 1.708, 9.331], [4.387, 8.838, 9.902], [8.216, 9.392, 10.671], [0.236, 2.886, 10.42], [10.016, 8.405, 7.822], [2.273, 7.023, 7.052], [2.165, 5.665, 6.153], [7.328, 6.611, 11.532], [5.89, 4.426, 8.518], [10.462, 2.546, 6.231], [2.137, 4.033, 8.223], [7.879, 7.685, 6.008], [3.722, 3.392, 11.395], [8.198, 4.75, 6.317], [9.816, 9.944, 7.321], [5.176, 10.099, 6.679], [4.969, 8.501, 6.901], [7.59, 0.715, 6.213], [6.385, 2.276, 12.095], [6.766, 6.172, 10.064], [8.616, 7.689, 7.446], [7.715, 2.874, 12.867], [10.02, 4.301, 10.689], [9.556, 8.388, 10.833], [2.608, 6.528, 8.576], [8.435, 4.182, 10.197], [9.007, 10.452, 5.996], [3.271, 3.566, 12.912], [3.182, 4.677, 10.523], [7.797, 0.3, 9.952], [2.422, 10.328, 11.988], [3.49, 7.952, 6.457], [8.513, 10.42, 15.937], [8.883, 6.974, 11.232], [9.102, 1.108, 9.619], [5.714, 1.391, 13.275], [8.546, 9.016, 5.244], [6.6, 7.685, 12.462], [6.987, 0.029, 8.596], [0.841, 7.789, 7.101], [8.214, 6.169, 5.474], [1.482, 3.083, 5.87], [8.606, 4.653, 14.652], [7.179, 4.955, 15.625], [6.249, 7.796, 6.163], [5.566, 3.624, 7.119], [2.137, 5.177, 9.388], [4.84, 9.306, 17.093], [3.226, 2.017, 10.687], [2.477, 4.132, 6.638], [10.492, 2.224, 7.813], [6.12, 3.28, 19.237], [5.265, 9.438, 11.154], [3.46, 10.117, 9.482], [9.86, 9.683, 15.458], [5.664, 2.043, 7.431], [4.088, 3.887, 6.49], [4.992, 8.235, 8.49], [2.598, 0.529, 10.522], [6.736, 4.058, 6.07], [0.607, 5.345, 10.035], [9.41, 3.754, 5.887], [3.572, 0.437, 23.742], [0.937, 0.355, 21.437], [2.16, 5.693, 24.227], [3.667, 6.934, 17.217], [1.368, 8.101, 19.467], [8.78, 2.195, 25.706], [8.782, 9.191, 25.707], [3.375, 7.26, 20.408], [1.044, 0.444, 23.941], [6.296, 3.945, 23.942], [0.722, 9.194, 25.753], [5.059, 7.656, 15.799], [10.076, 0.443, 25.334], [8.831, 0.114, 13.002], [2.21, 5.717, 22.183], [2.16, 9.193, 24.227], [3.216, 3.245, 19.206], [8.781, 5.695, 25.709], [2.53, 0.466, 20.201], [9.926, 3.93, 21.613], [7.392, 2.147, 22.156], [10.498, 2.924, 17.762], [10.274, 6.214, 21.454], [4.888, 2.493, 21.558], [8.719, 7.516, 21.495], [8.408, 0.453, 21.596], [8.824, 7.438, 23.749], [3.53, 9.191, 25.7], [8.824, 0.439, 23.75], [0.722, 2.194, 25.754], [1.39, 2.183, 18.972], [7.712, 0.576, 19.752], [3.46, 8.332, 18.624], [6.296, 0.446, 23.941], [3.571, 3.941, 23.743], [1.043, 3.943, 23.939], [4.824, 7.443, 25.328], [0.952, 3.619, 20.459], [7.412, 9.195, 24.234], [2.158, 2.195, 24.226], [7.474, 9.125, 22.109], [5.97, 2.194, 25.755], [7.46, 5.924, 22.009], [9.972, 9.389, 21.541], [4.826, 9.387, 21.86], [4.823, 0.443, 25.327], [10.076, 3.943, 25.333], [6.417, 9.983, 18.592], [2.302, 1.924, 22.169], [1.045, 7.443, 23.94], [6.297, 7.445, 23.943], [6.458, 3.77, 21.138], [4.824, 3.943, 25.328], [5.97, 5.693, 25.756], [4.389, 2.38, 16.123], [4.638, 2.194, 18.26], [2.103, 9.102, 17.144], [7.41, 2.195, 24.233], [3.529, 2.192, 25.697], [3.531, 5.695, 25.698], [0.724, 5.692, 25.753], [10.076, 7.443, 25.332], [8.601, 7.947, 19.583], [1.541, 7.402, 21.358], [3.573, 7.439, 23.742], [10.006, 1.827, 21.856], [2.037, 9.209, 22.156], [8.821, 3.942, 23.75], [7.411, 5.694, 24.235], [5.97, 9.196, 25.754], [4.032, 0.694, 21.52], [10.442, 7.191, 17.08], [0.094, 3.176, 15.679], [2.904, 0.183, 15.901], [7.142, 10.268, 15.056], [3.776, 6.61, 14.598], [1.733, 7.014, 15.91], [7.572, 3.988, 16.848], [8.178, 2.531, 18.389], [5.972, 4.204, 14.832], [3.163, 3.958, 21.34], [5.394, 3.32, 11.372], [5.042, 5.204, 21.262], [1.181, 0.646, 9.716], [2.668, 1.271, 17.651], [6.707, 6.495, 15.858], [6.48, 2.033, 15.369], [7.289, 5.332, 12.496], [8.137, 9.724, 17.38], [10.153, 8.751, 18.268], [0.133, 0.684, 19.524], [9.842, 4.432, 12.325], [5.232, 7.438, 21.544], [6.412, 1.292, 17.47], [5.463, 8.346, 19.372], [1.91, 8.827, 14.364], [1.621, 4.754, 15.546], [3.502, 7.741, 10.753], [3.673, 4.239, 14.833], [8.489, 3.797, 20.33], [3.403, 8.328, 12.767], [4.921, 0.59, 19.48], [0.28, 10.284, 13.483], [6.741, 9.788, 12.878], [8.733, 1.564, 16.026]]}, "structure_after_r2SCAN": {"cell_angstrom": [10.5, 10.5, 31.0], "elements": "O O O Si O O Si O O Si Si Si O O Si Si O Si O Si O Si Si Si O O Si O Si O O O Si Si O O Si O O Si O O Si O O O O O O O O O O Si O Si Si O O Si O O O O O O O O Si O O O O Hf Hf O O O O O O O O Hf Hf O O Hf O O O Hf O O O O Hf Hf O O O O Hf O Hf O O O Hf O Hf Hf O O O O O Hf Hf Hf O O O Hf Hf O O Hf O Hf O O O Hf O Hf O O O O Hf O Hf O Gd Ce O O Gd O Gd O Gd O O O O O Gd O O Ce O O Ce O O O O O Gd O Ce O Ce Ce O", "tags": "011011110011110001000010000011011101011110111101000011001110011110001010212112212221211212111111112222111222212212111221122122111222221121122211111111111111111111111111111111111", "positions_angstrom": [[9.99, 1.163, 5.442], [6.904, 1.16, 10.997], [1.236, 1.354, 14.875], [6.334, 0.602, 7.231], [10.255, 8.325, 9.394], [4.744, 9.013, 14.234], [8.343, 4.343, 13.015], [0.12, 8.738, 11.942], [8.33, 4.993, 7.934], [7.31, 4.896, 9.198], [0.043, 1.71, 9.331], [4.374, 8.823, 9.884], [8.212, 9.389, 10.658], [0.239, 2.898, 10.408], [10.016, 8.405, 7.822], [2.273, 7.023, 7.052], [2.165, 5.665, 6.153], [7.304, 6.618, 11.501], [5.89, 4.426, 8.518], [10.462, 2.546, 6.231], [2.137, 4.033, 8.223], [7.879, 7.685, 6.008], [3.699, 3.362, 11.352], [8.198, 4.75, 6.317], [9.816, 9.944, 7.321], [5.176, 10.099, 6.679], [4.969, 8.501, 6.901], [7.59, 0.715, 6.213], [6.359, 2.264, 12.07], [6.782, 6.204, 10.015], [8.616, 7.689, 7.446], [7.687, 2.865, 12.846], [10.018, 4.308, 10.686], [9.545, 8.388, 10.83], [2.608, 6.528, 8.576], [8.435, 4.184, 10.19], [9.007, 10.452, 5.996], [3.187, 3.512, 12.851], [3.189, 4.663, 10.496], [7.794, 0.301, 9.95], [2.434, 10.314, 11.966], [3.49, 7.952, 6.457], [8.456, 10.279, 15.881], [8.87, 6.981, 11.253], [9.092, 1.123, 9.625], [5.67, 1.371, 13.231], [8.546, 9.016, 5.244], [6.555, 7.674, 12.422], [6.987, 0.029, 8.596], [0.841, 7.789, 7.101], [8.214, 6.169, 5.474], [1.482, 3.083, 5.87], [8.549, 4.683, 14.605], [7.123, 4.906, 15.585], [6.249, 7.796, 6.163], [5.566, 3.624, 7.119], [2.135, 5.178, 9.384], [4.738, 9.217, 16.979], [3.235, 1.989, 10.621], [2.477, 4.132, 6.638], [10.492, 2.224, 7.813], [6.102, 3.141, 19.146], [5.264, 9.454, 11.096], [3.415, 10.072, 9.451], [9.793, 9.549, 15.361], [5.664, 2.043, 7.431], [4.088, 3.887, 6.49], [4.992, 8.235, 8.49], [2.586, 0.508, 10.496], [6.736, 4.058, 6.07], [0.61, 5.356, 10.044], [9.41, 3.754, 5.887], [3.527, 0.24, 23.602], [0.883, 0.177, 21.296], [2.114, 5.496, 24.087], [3.596, 6.842, 17.118], [1.307, 7.96, 19.352], [8.735, 1.998, 25.566], [8.737, 8.994, 25.568], [3.304, 7.08, 20.273], [0.999, 0.247, 23.802], [6.25, 3.748, 23.802], [0.678, 8.997, 25.614], [4.974, 7.57, 15.729], [10.031, 0.246, 25.194], [8.764, 0.137, 12.971], [2.162, 5.563, 22.066], [2.116, 8.996, 24.087], [3.152, 3.126, 19.074], [8.736, 5.498, 25.569], [2.459, 0.264, 20.06], [9.88, 3.695, 21.556], [7.354, 1.945, 22.025], [10.475, 2.867, 17.676], [10.233, 6.05, 21.323], [4.859, 2.31, 21.423], [8.66, 7.284, 21.408], [8.349, 0.249, 21.491], [8.779, 7.241, 23.609], [3.485, 8.994, 25.56], [8.779, 0.242, 23.611], [0.677, 1.997, 25.615], [1.331, 2.078, 18.866], [7.645, 0.357, 19.655], [3.364, 8.216, 18.552], [6.251, 0.249, 23.801], [3.526, 3.744, 23.604], [0.998, 3.746, 23.799], [4.779, 7.246, 25.189], [0.896, 3.426, 20.383], [7.367, 8.997, 24.094], [2.114, 1.997, 24.086], [7.444, 8.927, 21.988], [5.925, 1.997, 25.615], [7.423, 5.708, 21.905], [9.917, 9.198, 21.296], [4.783, 9.245, 21.723], [4.778, 0.245, 25.187], [10.031, 3.746, 25.193], [6.315, 9.861, 18.487], [2.259, 1.714, 22.026], [1.0, 7.246, 23.801], [6.252, 7.248, 23.804], [6.426, 3.602, 21.056], [4.779, 3.746, 25.188], [5.926, 5.496, 25.616], [4.363, 2.37, 16.102], [4.617, 2.108, 18.194], [2.041, 9.006, 17.061], [7.366, 1.998, 24.094], [3.484, 1.994, 25.557], [3.486, 5.498, 25.558], [0.679, 5.495, 25.613], [10.031, 7.246, 25.193], [8.43, 7.684, 19.5], [1.479, 7.227, 21.241], [3.528, 7.242, 23.602], [9.959, 1.629, 21.769], [1.968, 9.029, 22.022], [8.776, 3.745, 23.611], [7.366, 5.497, 24.096], [5.925, 8.999, 25.615], [3.972, 0.531, 21.386], [10.311, 7.079, 17.029], [-0.0, 3.15, 15.594], [2.856, 0.08, 15.846], [7.082, 10.163, 14.997], [3.714, 6.582, 14.487], [1.592, 6.972, 15.855], [7.531, 3.845, 16.731], [8.183, 2.351, 18.338], [5.929, 4.191, 14.742], [3.113, 3.801, 21.223], [5.368, 3.312, 11.356], [5.023, 5.038, 21.144], [1.154, 0.634, 9.722], [2.628, 1.155, 17.557], [6.63, 6.435, 15.862], [6.469, 1.994, 15.326], [7.246, 5.308, 12.418], [8.045, 9.559, 17.3], [9.975, 8.588, 18.307], [0.036, 0.624, 19.406], [9.817, 4.43, 12.32], [5.166, 7.267, 21.416], [6.339, 1.145, 17.39], [5.353, 8.226, 19.243], [1.869, 8.844, 14.329], [1.55, 4.708, 15.489], [3.528, 7.702, 10.738], [3.613, 4.179, 14.8], [8.452, 3.611, 20.273], [3.326, 8.292, 12.742], [4.848, 0.467, 19.372], [0.223, 10.294, 13.457], [6.685, 9.78, 12.841], [8.7, 1.41, 16.017]]}, "run_times": ["melt and quench of 2 cells with the learned potential PET-MAD, 64 runs (177 atoms): 2,506 to 5,642 s each on 4 vCPUs (AMD EPYC, Intel Xeon).", "r²SCAN relaxation in VASP, 128 runs (177 atoms): 2,319 to 20,330 s each on 16 vCPUs (AMD EPYC, Intel Xeon).", "HSE06 single point in VASP, 4 runs (177 atoms): 1,984 to 5,320 s each on 16 vCPUs (AMD EPYC)."]}